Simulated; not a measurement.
{"property": "XPS core-level shifts at a defect", "host": "4H-SiC", "formula": "SiC", "space_group": "P6_3mc", "defect": "P on a site of C next to an interstitial N", "symbol": "P_C–N_i(0)", "charge": 0, "series": ["Core-level shifts of P in 4H-SiC", "Core-level shifts of N in 4H-SiC", "Core-level shifts of the host's atoms around a guest on a site of C next to an interstitial N in 4H-SiC"], "method": "Every value is calculated by DFT, and not measured, in the plane-wave PAW program VASP 6.6.1. The cell has 160 sites, on a lattice from r²SCAN in our DFT code, with one mean-value k-point, a cutoff of 410 eV and the PAW files C, N, P_GW and Si_GW. The start is the lowest state of this charge in an earlier search of many sites, shapes and spins, in r²SCAN and HSE06, and in further HSE06 relaxations that bettered it. Its relaxation is in the meta-GGA r²SCAN, as a closed shell. That state's bonds, charges and core levels are used to choose at most three atoms, within 5.5 Å of the defect. On that structure, r²SCAN, the screened hybrid HSE06 and the GGA PBEsol give each one's binding energy as the difference of two total energies (ΔSCF), without and with a whole core hole. Its electron leaves the cell, the valence electrons relax, and the atoms and the other core electrons are held. The hole has no spin, and there is no spin–orbit coupling. Such an energy holds a constant of the PAW file, so only its shift is given, from a reference in the same supercell. Our own code aligns each cell with the perfect one by its far atoms' core levels, and takes out the potential of a charged defect's images, as Kumagai and Oba's point charges (Phys. Rev. B 89, 195205) in the crystal's calculated static permittivity. Bader charges are from critic2, with the smooth valence density summed in the whole density's basins, so they can differ from all-electron ones. The warm-ups start from neutral atoms' density, which in a charged cell draws a harmless warning from VASP's mixer (BRMIX).", "definitions": "A positive shift is to a higher binding energy. It's that between two peaks of one sample, with one Fermi level, in the limit of few defects. A defect that moves the Fermi level also moves all the peaks together, which isn't counted. A charged defect's own potential is counted, with no screening by free carriers or by a nearby defect of the other sign. The initial-state part is from the Kohn–Sham core level in the ground state, and the screening part is the rest, which is negative where the electrons screen the hole better than at the reference. The final state is the one that an SCF with a closed shell reached, and there are no satellites, widths or intensities. Few atoms lie beside a dilute defect, so a shift doesn't show that its peak could be seen. A small v is a vacancy.", "lab_check": "This method missed its lab check, whose mark was a mean miss of 25%. On 36 shifts of a host's atom with one or two known bonds changed, r²SCAN's mean miss was 0.63 eV, or 56% of the measured shifts' mean size (59% in HSE06 and 52% in PBEsol). Of the 34 that were measured at 0.3 eV or more, it gave 33 the right sign and 1 almost no shift, but it gave the smaller shift of Si–H in silicon the wrong sign. All are lines of O, C, Si, Ge or As, so no metal's line was checked, and none was measured at a lone defect in a bulk crystal. They are of the same bond at a surface, at an interface or in a film, where its strain, screening and charge differ. Our shift was too large in 13 of the 14 where our defect was charged (mostly O–H), and too small in 15 of the 22 where it was neutral. On 6 shifts between two forms of a guest, mostly in heavily doped or implanted samples, r²SCAN's mean miss was 2.55 eV (89%), with every sign right. Most of that miss is from two shifts in SiO₂ between forms of opposite charge, which it made about 2.5 times too large.", "known_error": "In our tests in r²SCAN, a cell about twice as large moved 35 shifts at 16 charged defects by a mean 0.02 eV (1.5% of their mean size) and at most 0.08, and 12 shifts at 6 neutral ones by a mean 0.04 eV (6%) and at most 0.15, at a deep defect in silicon. A cutoff of 600 eV with harder PAW files for the light elements moved 20 shifts by a mean 0.01 eV (0.7%). Like atoms' core levels in the perfect cells differ by up to 0.04 eV, and mostly by under 0.01, so a shift of under 0.1 eV means little. Searching 61 defects again, with three times the random moves, found a lower state at 7 of their 183 stable charges (4%).", "notes": ["The two parts aren't bonded to each other, but lie on opposite sides of one Si.", "In our tests on a few gas molecules, the frozen core of this PAW file for P made P 2p shifts about 8% larger than all-electron ΔSCF's in PySCF.", "In our tests on a few gas molecules, the frozen core of this PAW file for Si made Si 2p shifts about 10% larger than all-electron ΔSCF's in PySCF with bonds to F or Cl, and about 20% with bonds to O."], "lines": [{"line": "P 2p", "atom": "P1", "which": "the defect's own P", "neighbours_in_r²SCAN": "4 Si at 2.15 to 2.30 Å", "Bader_charge_in_r²SCAN_e": -1.95, "against": "the line of P_Si(+1) in the same crystal", "shift_eV": {"r²SCAN": -3.76, "HSE06": -3.82, "PBEsol": -3.51}, "agreement_between_methods": "The three methods agree on the sign. They span 0.31 eV, or 8% of their mean size.", "parts_in_r²SCAN_eV": {"initial_state": -3.61, "screening": -0.15}, "alignment_and_images_included_in_r²SCAN_eV": -0.23, "reference_sites_in_r²SCAN": [{"neighbours": "4 C at 1.82 Å", "Bader_charge_e": 2.33}]}, {"line": "N 1s", "atom": "N2", "which": "the defect's own N", "neighbours_in_r²SCAN": "1 C at 1.42 Å and 2 Si at 1.63 to 1.77 Å", "Bader_charge_in_r²SCAN_e": -1.98, "against": "the line of N_C(+1) in the same crystal", "shift_eV": {"r²SCAN": -2.53, "HSE06": -2.59, "PBEsol": -2.3}, "agreement_between_methods": "The three methods agree on the sign. They span 0.29 eV, or 12% of their mean size.", "parts_in_r²SCAN_eV": {"initial_state": -2.81, "screening": 0.28}, "alignment_and_images_included_in_r²SCAN_eV": -0.24, "reference_sites_in_r²SCAN": [{"neighbours": "4 Si at 1.91 to 1.92 Å", "Bader_charge_e": -2.29}]}, {"line": "Si 2p", "atom": "Si5", "which": "the Si whose bonds the defect changes most, or one of several such, which is on or near a site of its own, 1.8 Å from the nearest part of the defect", "neighbours_in_r²SCAN": "1 N at 1.77 Å, 3 C at 1.91 to 1.92 Å and 1 P at 2.30 Å", "Bader_charge_in_r²SCAN_e": 2.78, "against": "the line of Si on the same kind of site in the perfect crystal", "shift_eV": {"r²SCAN": -0.22, "HSE06": -0.21, "PBEsol": -0.22}, "shift_from_the_mean_line_of_all_its_sites_eV": {"r²SCAN": -0.24, "HSE06": -0.23, "PBEsol": -0.24}, "agreement_between_methods": "The three methods agree on the sign. They span 0.01 eV, or 5% of their mean size.", "parts_in_r²SCAN_eV": {"initial_state": -0.16, "screening": -0.06}, "alignment_and_images_included_in_r²SCAN_eV": 0.1, "reference_sites_in_r²SCAN": [{"is_this_atom's": true, "share": 0.5, "neighbours": "4 C at 1.88 to 1.89 Å", "Bader_charge_e": 2.74, "shift_from_the_mean_eV": -0.02}, {"share": 0.5, "neighbours": "4 C at 1.89 to 1.90 Å", "Bader_charge_e": 2.73, "shift_from_the_mean_eV": 0.02}]}], "structure_in_r²SCAN": {"shape": "One P lies on a 4-fold site of C, with 4 Si at 2.15 to 2.30 Å. One N lies between the sites, with 1 C at 1.42 Å and 2 Si at 1.63 to 1.77 Å. Those two atoms are 4.06 Å apart. Of the host's other atoms, these have drawn apart: Si–C from 1.89 to 2.81 Å. The site of C that holds P is of kind 2 of 2, which has 4 Si at 1.89 Å in the perfect crystal.", "largest_force_eV_per_Å": 0.02, "nearest_and_most_shifted_atoms": {"columns": "atom, x, y and z (Å from the defect's middle), Bader charge (e), and initial-state shift (eV; C 1s, N 1s, P 2p and Si 2p) from its own site in the perfect crystal, or for one of the defect's own atoms from its reference", "rows": ["P1 0.237 0.138 2.010 -1.95 -3.61", "N2 -0.237 -0.138 -2.010 -1.98 -2.81", "C3 0.646 0.377 -2.996 -1.61 -0.01", "Si4 -1.653 -0.953 -2.069 +2.82 -0.63", "Si5 0.134 0.079 -0.292 +2.78 -0.16", "Si6 -1.462 1.126 2.885 +2.65 +0.04", "Si7 0.244 -1.829 2.883 +2.65 +0.03", "Si8 1.953 1.127 2.871 +2.65 +0.06", "Si9 1.972 -0.711 -2.290 +2.76 -0.28", "Si10 0.367 2.068 -2.292 +2.76 -0.29", "C11 -1.529 -0.881 -0.195 -2.71 -0.67", "C12 1.852 -0.745 -0.402 -2.70 -0.21", "C13 0.277 1.979 -0.403 -2.70 -0.21", "C14 -1.367 -2.600 -2.851 -2.77 -0.15", "C15 -2.938 0.117 -2.852 -2.77 -0.15", "Si16 0.310 0.182 -4.786 +2.75 -0.26", "Si17 0.252 0.144 5.329 +2.73 +0.24", "C18 3.480 0.180 -2.875 -2.77 -0.35", "C19 1.892 2.928 -2.875 -2.77 -0.36"]}, "references": {"N_C(+1)": "One N lies on a 4-fold site of C, with 4 Si at 1.91 to 1.92 Å. The site of C that holds N is of kind 1 of 2, which has 4 Si at 1.88 to 1.90 Å in the perfect crystal.", "P_Si(+1)": "One P lies on a 4-fold site of Si, with 4 C at 1.82 Å. The site of Si that holds P is of kind 1 of 2, which has 4 C at 1.88 to 1.89 Å in the perfect crystal."}, "primitive_cell_Å": ["3.0779 0.0000 0.0000", "-1.5390 2.6655 0.0000", "0.0000 0.0000 10.0772"], "supercell_matrix": [[0, 4, 0], [2, -1, -1], [-5, -2, 0]], "nearest_image_Å": 12.3}, "run_times": ["r²SCAN relaxation in VASP, with core levels and a triplet's single point, 3 runs (160 to 161 atoms): 224 to 640 s each on 16 vCPUs (AMD EPYC, Intel Xeon).", "r²SCAN relaxation of the perfect cell in VASP, with core levels and Bader charges (160 atoms): 369 s on 16 vCPUs (AMD EPYC).", "r²SCAN single point in VASP, and its Bader charges in critic2, 4 runs (160 to 161 atoms): 207 to 301 s each on 16 vCPUs (AMD EPYC).", "r²SCAN single points without a core hole and with each, in VASP, from a semilocal warm-up, 5 runs (160 to 161 atoms): 234 to 752 s each on 16 vCPUs (AMD EPYC, Intel Xeon).", "HSE06 single point without a core hole, in VASP, from a semilocal warm-up, 4 runs (160 to 161 atoms): 343 to 729 s each on 16 vCPUs (AMD EPYC, Intel Xeon).", "HSE06 single point with a core hole, in VASP, from a semilocal warm-up, 9 runs (160 to 161 atoms): 326 to 755 s each on 16 vCPUs (AMD EPYC, Intel Xeon).", "PBEsol single points without a core hole and with each, in VASP, from a semilocal warm-up, 5 runs (160 to 161 atoms): 174 to 249 s each on 16 vCPUs (AMD EPYC, Intel Xeon).", "PBEsol single point without a core hole, in VASP, from a semilocal warm-up (160 atoms): 72 s on 16 vCPUs (AMD EPYC)."]}